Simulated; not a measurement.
{"formula": "C9H7BrN2O4", "space_group": "P2_1", "property": "spin–orbit splittings at the band edges", "method": {"name": "r²SCAN with spin–orbit coupling", "program": "dft", "known_error": "In our tests on 11 semiconductors with no atom heavier than tellurium, r²SCAN's split-off energies were typically 5% under the measured ones (in Carrier and Wei, arXiv:cond-mat/0403409), while its gaps are usually too narrow, and its spin splittings have had only one test against measurement (Sakano et al., arXiv:1205.3005)."}, "notes": ["The bands, and so the gap, were made self-consistent with spin–orbit coupling, with no atom moved.", "Coordinates of k are in the reciprocal axes of the conventional cell.", "The remaining notes are on the crystal's structure and ground state.", "In a crystal of molecules, the gap in r²SCAN+rVV10 was typically 35 to 45% narrower than by G₀W₀ in our tests."], "values": {"r²SCAN_gap_without_the_coupling_eV": 2.16, "r²SCAN_gap_with_the_coupling_eV": 2.16, "valence_top_at": "zone-boundary point k = (0.5, 0, 0)", "conduction_bottom_at": "zone-boundary point k = (0, 0, 0.5)", "valence_spin_splitting_meV": 0, "valence_spin_splitting_coefficient_α_eV_Å": "under 0.05", "conduction_spin_splitting_meV": 0, "conduction_spin_splitting_coefficient_α_eV_Å": "under 0.05"}, "structure": {"cell": {"a": 7.343, "b": 6.267, "c": 10.592, "beta": 89}, "sites": [["C", "2a", 0.0937, 0, 0.1243], ["C", "2a", 0.1419, 0.8877, 0.3252], ["C", "2a", 0.1483, 0.7627, 0.4327], ["C", "2a", 0.1741, 0.1916, 0.1967], ["C", "2a", 0.2084, 0.0965, 0.3239], ["C", "2a", 0.2233, 0.8521, 0.541], ["C", "2a", 0.2891, 0.0599, 0.5383], ["C", "2a", 0.2849, 0.1852, 0.4296], ["C", "2a", 0.3394, 0.2855, 0.1277], ["H", "2a", -0.0083, 0.3731, 0.1199], ["H", "2a", 0.0245, 0.6908, 0.1831], ["H", "2a", 0.0948, 0.6016, 0.4341], ["H", "2a", 0.226, 0.7613, 0.6279], ["H", "2a", 0.3049, 0.3203, 0.0298], ["H", "2a", 0.3374, 0.3469, 0.4295], ["H", "2a", 0.3892, 0.4287, 0.174], ["O", "2a", 0.0489, 0.0105, 0.014], ["O", "2a", 0.0383, 0.3512, 0.2057], ["O", "2a", 0.3515, 0.6955, 0.8674], ["O", "2a", 0.4529, 0.9423, 0.1041], ["N", "2a", 0.0738, 0.8362, 0.2063], ["N", "2a", 0.4937, 0.1304, 0.1212], ["Br", "2a", 0.3758, 0.1886, 0.6883]], "relaxed_in": "r²SCAN+rVV10", "starting_structure": "a measured one from the Crystallography Open Database"}, "ground_state": {"method": "r²SCAN+rVV10", "program": "dft", "energy_above_hull_meV_per_atom": 386, "magnetic_order": "none"}, "notes_on_the_results": {"notes": ["Without the coupling, neither edge is a threefold level that lies clear of the other bands, so no split-off energy is given.", "Spins at the valence edge: the band's two branches lie within 1 meV of each other. Near the zone-boundary point k = (0.5, 0, 0) they have no splitting that is linear in k, or one with a coefficient under 0.05 eV Å. The fit gives about 0.012, which is too small to be resolved here.", "Spins at the conduction edge: the band's two branches lie within 1 meV of each other. Near the zone-boundary point k = (0, 0, 0.5) they have no splitting that is linear in k, or one with a coefficient under 0.05 eV Å.", "The remaining notes are on the crystal's structure and ground state.", "Its volume ends 7% smaller than in the measured structure from which it began. The calculation leaves out thermal and zero-point expansion."]}, "run_times": {"this_property": ["r²SCAN single point (46 atoms, 18 k-points): 33 s on 4 vCPUs (Intel Xeon).", "r²SCAN single point (46 atoms, 80 k-points): 19 s on 16 vCPUs (Intel Xeon).", "r²SCAN single point with band energies, 2 runs (46 atoms, 18 k-points): 19 s (bands at 20 k-points) and 38 s (bands at 73 k-points) on 16 vCPUs (Intel Xeon).", "r²SCAN+SOC single point with band energies (46 atoms, 18 k-points, with a search for the band edges over many further k-points): 2.4 min on 16 vCPUs (Intel Xeon).", "Together these used 60 vCPU-minutes."]}}